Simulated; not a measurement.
{"formula": "La3Se4", "space_group": "I-43d", "property": "band gap", "method": {"name": "HSE06, without phonons or spin–orbit coupling", "program": "dft", "known_error": "In our tests HSE06 closed several narrow gaps, of up to 0.3 eV, and an optical one of 0.75 eV. A zero can also be false where the real crystal has a lower symmetry."}, "notes": ["The calculation keeps the crystal's symmetry, so it could miss a gap that needs orbitals or charges to order, or atoms to pair."], "structure": {"cell": {"a": 9.057}, "sites": [["La", "12a", 0.375, 0, 0.25], ["Se", "16c", 0.0752, 0.0752, 0.0752]], "relaxed_in": "r²SCAN+rVV10", "starting_structure": "a measured one from the Crystallography Open Database"}, "values": {"band_gap_eV": 0.0}, "measured": ["Measured: band gap 0 eV (a metal, no gap).", "Measured: band gap 0 eV (Th3P4 type, a metal, no gap)."], "ground_state": {"method": "r²SCAN+rVV10", "program": "dft", "energy_above_hull_meV_per_atom": 6, "band_gap_eV": 0.0, "magnetic_order": "none"}, "run_times": {"this_property": ["HSE06 single point with band energies (14 atoms, 4×4×4 k-mesh, bands at 2 k-points): 1.9 min on 16 vCPUs (AMD EPYC)."]}}